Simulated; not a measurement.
{"material": "amorphous SiO₂/largely crystalline HfO₂ with an oxide layer of 75% In and 25% Ho", "family": "dipole layers between amorphous silica and largely crystalline hafnia", "design": {"dopant": "Ho", "codopant": "In", "share": 75}, "added_cations_1e14_per_cm2": {"Ho": 1.81, "In": 5.44}, "method": "Learned potentials made this structure. NEP89 quenched the two films, and PET-MAD relaxed them, and then, with every mass set to 25 u, melted the middle of the stack at 5000 K, held it at 3200 K for 4.5 ps, cooled it to 1400 K in 9 ps and then to 100 K, and relaxed it. r²SCAN in our DFT code at 500 eV (PAW, Γ point, dipole correction) then relaxed it for up to 12 steps, towards 0.12 eV/Å. Atoms tagged 0 stayed where the potentials put them, and those tagged 2 moved as one body. The undoped stacks' and crystalline oxides' values were calculated beforehand in our DFT code, with the same PAW files. A threshold shift is the vacuum step of a blank, which is the same stack with a layer of HfO₂, less this stack's. The learned potential is poor for open 4f shells, so it melted Y in place of Ho, and only the DFT relaxation tells the two apart. There Ho is trivalent, with its 4f electrons held in the core, so their levels are left out of the gap.", "check_against_measurements": "This method missed its check: for six elements, differences between mean shifts were 0.32 V off, where 0.25 was allowed and predicting no change gives 0.44. That supports a large change's direction, and not its size. The other quantities are unchecked. No measured shift was compared for Ho. No measured shift was compared for In.", "limits": "There is no silicon channel, gate metal or fixed charge, and the layer was put at the interface by hand. The potentials have no explicit long-range electrostatics. PET-MAD's energies favour large dipoles more than r²SCAN's do, so it probably exaggerates differences between layers. The slab's free faces can set its gap. The melt's height is fixed by an assumed volume for each oxide, which the added thickness mostly repeats.", "note": "This is one small glass. Its step scatters from glass to glass by 0.6 to 1.2 V, depending on the layer, so only the mean of many is a prediction. A state's shares are as our DFT code divides it among the atoms, and another division would give other shares.", "caution": "Some of these results are doubtful; see the notes after them.", "zero_of_the_shifts": "The blank only adds HfO₂ to HfO₂, which should shift nothing, yet its vacuum step lies 0.26 ± 0.05 V from that of the stack with no layer, for an unknown cause. So the zero of these shifts is unsure by about that much, and those from the blank were mostly more negative than the measured ones. This layer's mean shift is negative from the blank and positive from the stack with no layer, so the calculation doesn't show which way it moves a threshold.", "threshold_shift_of_all_cells_V": {"mean": -0.193, "standard_error": 0.067, "cells": 126, "mean_from_the_stack_with_no_layer": 0.059}, "r2SCAN": {"vacuum_step_hafnia_less_silica_eV": -2.007, "slab_gap_eV": 3.507, "highest_filled_state_shares": {"O": 0.94, "Si": 0.01, "Hf": 0.03, "In": 0.01, "Ho": 0.02}, "lowest_empty_state_shares": {"O": 0.54, "Si": 0.03, "Hf": 0.13, "In": 0.28, "Ho": 0.02}, "threshold_shift_V": 0.385, "largest_force_left_eV_per_angstrom": 0.117, "dopants": {"Ho": {"effective_coordination_number": 4.26, "oxygen_bond_angstrom": 2.173, "share_of_its_oxygens_on_Si": 0.56, "share_of_its_oxygens_on_Hf": 0.33}, "In": {"effective_coordination_number": 4.92, "oxygen_bond_angstrom": 2.14, "share_of_its_oxygens_on_Si": 0.43, "share_of_its_oxygens_on_Hf": 0.61}}, "Si_O_Si_bridges": 41, "oxygens_on_one_Si": 14, "O_O_bonds": 0}, "structure_from_the_learned_potentials": {"cell_angstrom": [10.5, 10.5, 29.0], "elements": "O Si O Si O O O Si Si Si Si O O O O O O O Si O O O O O O O O Si Si O O O Si Si Si Si O O O O O Si O Si Si O O Si O O O Si Si Si O O Si O O O O O O O O O O Si Si O O Si O O O O Hf O Hf O Hf O O O O O O O Hf O O O O Hf O Hf Hf Hf Hf Hf O O O O O O O O Hf Hf O O O O O O O O Hf Hf O O Hf O Hf O O Hf O Hf O Hf O O Hf O Hf O Hf Hf O Hf O O O In O In In O In Ho O O O In O Ho O O O O In O", "tags": "11100011011101111000110011011101001011001111000111100000000100000100000112211211111112122112122122112222121111211122211212222222211211212212112211111111111111111111", "positions_angstrom": [[8.825, 4.577, 12.367], [4.678, 1.912, 15.728], [7.96, 1.778, 12.417], [8.991, 2.382, 6.38], [5.299, 9.043, 7.28], [9.316, 6.219, 5.294], [9.807, 4.188, 18.226], [9.141, 0.939, 11.584], [4.609, 7.704, 7.862], [2.128, 5.692, 11.222], [6.449, 1.852, 11.723], [1.933, 9.864, 10.066], [9.418, 9.768, 7.642], [10.439, 1.508, 12.258], [6.942, 5.606, 9.665], [2.441, 7.32, 10.93], [4.41, 5.104, 9.572], [3.86, 3.095, 8.168], [1.38, 1.75, 6.739], [6.755, 5.609, 5.287], [3.131, 5.153, 12.332], [4.951, 7.596, 9.448], [10.026, 8.776, 5.293], [5.055, 3.831, 6.028], [5.313, 2.669, 12.454], [8.855, 1.006, 9.979], [8.08, 2.36, 7.734], [5.491, 6.171, 10.094], [9.589, 5.649, 11.499], [9.061, 7.191, 11.757], [10.437, 7.407, 7.492], [5.988, 0.24, 11.959], [5.292, 5.45, 5.96], [2.692, 6.386, 6.311], [2.588, 0.759, 9.475], [8.342, 5.941, 8.92], [5.632, 6.438, 11.689], [9.528, 5.44, 9.871], [0.071, 2.704, 6.653], [8.96, 0.892, 5.676], [2.025, 4.729, 9.877], [2.113, 8.877, 11.34], [0.649, 5.642, 11.884], [9.808, 8.569, 11.495], [9.948, 10.167, 6.144], [8.339, 5.241, 7.479], [8.464, 3.611, 5.461], [7.583, 1.496, 9.038], [8.803, 9.804, 11.987], [0.716, 8.766, 12.237], [6.672, 2.272, 10.156], [4.161, 2.634, 6.646], [5.199, 0.071, 7.794], [8.218, 5.172, 5.86], [0.951, 0.298, 6.141], [2.693, 2.35, 5.974], [10.4, 7.28, 5.861], [2.547, 5.174, 7.404], [3.906, 0.121, 8.773], [10.168, 8.734, 9.936], [8.208, 7.57, 8.761], [5.4, 6.366, 7.327], [3.919, 6.022, 5.277], [6.625, 0.3, 8.502], [1.715, 1.569, 8.303], [2.936, 1.698, 10.721], [4.995, 1.237, 6.668], [9.597, 8.398, 8.492], [3.162, 4.442, 8.732], [3.12, 7.67, 7.205], [1.366, 6.71, 5.46], [5.81, 6.728, 13.256], [3.132, 3.301, 18.738], [1.805, 9.681, 23.719], [1.806, 6.183, 23.723], [5.718, 6.081, 20.135], [1.447, 4.548, 19.189], [1.804, 2.68, 23.719], [3.078, 1.718, 19.989], [8.784, 3.594, 15.703], [4.689, 4.489, 19.407], [6.851, 4.404, 18.46], [1.463, 7.777, 18.313], [0.134, 6.037, 20.042], [5.899, 9.994, 20.055], [4.21, 4.433, 21.709], [7.12, 6.217, 16.467], [9.46, 4.439, 21.708], [2.956, 7.932, 23.294], [1.693, 5.207, 17.305], [4.003, 3.398, 15.467], [9.464, 7.931, 21.71], [0.662, 9.359, 20.155], [2.952, 0.931, 23.292], [6.731, 0.934, 21.906], [8.404, 7.319, 15.446], [0.37, 9.681, 22.19], [5.621, 6.183, 22.194], [10.035, 7.985, 19.171], [6.344, 6.88, 18.339], [9.457, 0.938, 21.707], [1.485, 4.433, 21.905], [9.496, 9.685, 23.658], [9.494, 2.686, 23.659], [4.411, 7.926, 18.761], [9.498, 6.183, 23.665], [3.228, 10.405, 19.275], [3.716, 8.89, 16.642], [4.915, 9.91, 18.078], [8.564, 4.7, 19.65], [6.735, 4.434, 21.903], [1.05, 3.862, 14.545], [8.23, 2.537, 19.53], [9.203, 1.156, 16.865], [4.206, 0.932, 21.709], [7.057, 6.182, 23.722], [4.247, 9.684, 23.667], [4.741, 5.609, 17.532], [3.022, 6.92, 17.347], [8.202, 0.933, 23.291], [4.37, 1.106, 17.085], [4.247, 6.18, 23.662], [8.206, 7.932, 23.293], [1.49, 7.932, 21.903], [2.953, 4.43, 23.293], [7.054, 2.685, 23.72], [6.737, 7.931, 21.905], [5.617, 2.684, 22.193], [7.056, 9.682, 23.72], [7.607, 0.643, 19.915], [9.943, 6.329, 15.052], [5.618, 9.682, 22.194], [9.367, 8.214, 17.149], [8.742, 9.713, 19.168], [0.367, 2.683, 22.19], [5.155, 8.222, 13.6], [8.204, 4.433, 23.293], [1.481, 0.932, 21.902], [7.992, 2.628, 17.326], [0.369, 6.184, 22.193], [2.98, 5.771, 19.566], [8.273, 9.94, 17.09], [4.212, 7.938, 21.712], [4.244, 2.682, 23.662], [7.339, 7.188, 13.661], [6.925, 9.429, 13.283], [3.075, 9.603, 12.444], [0.034, 4.734, 16.174], [2.683, 8.403, 19.983], [1.202, 2.673, 20.151], [5.813, 4.632, 15.918], [9.702, 3.142, 13.626], [6.277, 2.548, 15.992], [6.556, 8.733, 17.492], [8.223, 6.686, 19.212], [2.893, 4.842, 14.31], [5.105, 2.596, 20.141], [3.359, 8.815, 14.578], [7.982, 9.405, 15.082], [5.219, 5.562, 14.188], [6.903, 0.799, 17.993], [4.304, 0.823, 14.522], [3.896, 1.098, 12.414], [2.842, 6.757, 15.301]]}, "structure_after_r2SCAN": {"cell_angstrom": [10.5, 10.5, 29.0], "elements": "O Si O Si O O O Si Si Si Si O O O O O O O Si O O O O O O O O Si Si O O O Si Si Si Si O O O O O Si O Si Si O O Si O O O Si Si Si O O Si O O O O O O O O O O Si Si O O Si O O O O Hf O Hf O Hf O O O O O O O Hf O O O O Hf O Hf Hf Hf Hf Hf O O O O O O O O Hf Hf O O O O O O O O Hf Hf O O Hf O Hf O O Hf O Hf O Hf O O Hf O Hf O Hf Hf O Hf O O O In O In In O In Ho O O O In O Ho O O O O In O", "tags": "11100011011101111000110011011101001011001111000111100000000100000100000112211211111112122112122122112222121111211122211212222222211211212212112211111111111111111111", "positions_angstrom": [[8.799, 4.452, 12.257], [4.466, 1.851, 15.579], [7.905, 1.64, 12.36], [8.991, 2.382, 6.38], [5.299, 9.043, 7.28], [9.316, 6.219, 5.294], [9.531, 4.093, 17.949], [9.094, 0.806, 11.528], [4.609, 7.704, 7.862], [2.084, 5.666, 11.149], [6.406, 1.809, 11.659], [1.863, 9.854, 9.963], [9.418, 9.768, 7.642], [10.39, 1.348, 12.226], [6.942, 5.618, 9.678], [2.345, 7.284, 10.783], [4.394, 5.118, 9.542], [3.86, 3.095, 8.168], [1.38, 1.75, 6.739], [6.755, 5.609, 5.287], [3.114, 5.17, 12.248], [4.949, 7.612, 9.438], [10.026, 8.776, 5.293], [5.055, 3.831, 6.028], [5.3, 2.624, 12.429], [8.835, 0.938, 9.932], [8.08, 2.36, 7.734], [5.477, 6.174, 10.055], [9.583, 5.574, 11.478], [9.064, 7.108, 11.786], [10.437, 7.407, 7.492], [5.891, 0.202, 11.801], [5.292, 5.45, 5.96], [2.692, 6.386, 6.311], [2.567, 0.746, 9.443], [8.342, 5.941, 8.92], [5.494, 6.442, 11.632], [9.541, 5.435, 9.844], [0.071, 2.704, 6.653], [8.96, 0.892, 5.676], [1.996, 4.667, 9.843], [2.063, 8.842, 11.209], [0.638, 5.581, 11.871], [9.795, 8.484, 11.497], [9.948, 10.167, 6.144], [8.339, 5.241, 7.479], [8.464, 3.611, 5.461], [7.581, 1.492, 9.018], [8.74, 9.692, 11.922], [0.72, 8.724, 12.212], [6.684, 2.292, 10.125], [4.161, 2.634, 6.646], [5.199, 0.071, 7.794], [8.218, 5.172, 5.86], [0.951, 0.298, 6.141], [2.693, 2.35, 5.974], [10.4, 7.28, 5.861], [2.547, 5.174, 7.404], [3.906, 0.121, 8.773], [10.178, 8.654, 9.945], [8.208, 7.57, 8.761], [5.4, 6.366, 7.327], [3.919, 6.022, 5.277], [6.625, 0.3, 8.502], [1.715, 1.569, 8.303], [2.874, 1.697, 10.686], [4.995, 1.237, 6.668], [9.597, 8.398, 8.492], [3.162, 4.442, 8.732], [3.12, 7.67, 7.205], [1.366, 6.71, 5.46], [5.623, 6.686, 13.195], [2.836, 3.24, 18.428], [1.483, 9.594, 23.414], [1.484, 6.096, 23.419], [5.438, 5.98, 19.838], [1.167, 4.457, 18.898], [1.481, 2.593, 23.415], [2.795, 1.629, 19.65], [8.529, 3.536, 15.449], [4.402, 4.408, 19.088], [6.58, 4.298, 18.142], [1.173, 7.678, 18.051], [-0.165, 5.941, 19.752], [5.615, 9.91, 19.764], [3.888, 4.346, 21.405], [6.957, 6.169, 16.257], [9.137, 4.352, 21.404], [2.633, 7.845, 22.99], [1.438, 5.14, 17.028], [3.814, 3.332, 15.325], [9.141, 7.844, 21.406], [0.368, 9.294, 19.87], [2.63, 0.844, 22.987], [6.408, 0.847, 21.602], [8.239, 7.261, 15.231], [0.047, 9.594, 21.885], [5.298, 6.096, 21.889], [9.739, 7.901, 18.916], [6.077, 6.833, 18.065], [9.134, 0.85, 21.402], [1.163, 4.346, 21.6], [9.174, 9.598, 23.353], [9.172, 2.598, 23.355], [4.142, 7.851, 18.493], [9.176, 6.096, 23.361], [2.937, 10.295, 19.006], [3.412, 8.843, 16.396], [4.64, 9.826, 17.804], [8.275, 4.618, 19.364], [6.412, 4.347, 21.599], [0.874, 3.738, 14.388], [7.964, 2.471, 19.289], [9.006, 1.07, 16.616], [3.884, 0.845, 21.405], [6.735, 6.095, 23.418], [3.925, 9.597, 23.363], [4.495, 5.562, 17.25], [2.755, 6.843, 17.089], [7.879, 0.846, 22.987], [4.105, 1.087, 16.953], [3.925, 6.093, 23.358], [7.884, 7.845, 22.989], [1.168, 7.845, 21.599], [2.63, 4.343, 22.989], [6.731, 2.598, 23.416], [6.415, 7.844, 21.601], [5.294, 2.597, 21.889], [6.734, 9.594, 23.416], [7.33, 0.576, 19.65], [9.807, 6.328, 14.81], [5.296, 9.595, 21.89], [9.145, 8.157, 16.927], [8.45, 9.621, 18.939], [0.045, 2.596, 21.886], [4.975, 8.162, 13.589], [7.882, 4.346, 22.988], [1.159, 0.845, 21.598], [7.795, 2.531, 17.074], [0.047, 6.097, 21.889], [2.696, 5.695, 19.276], [8.038, 9.87, 16.857], [3.89, 7.851, 21.408], [3.921, 2.595, 23.357], [7.172, 7.14, 13.487], [6.738, 9.344, 13.1], [3.077, 9.551, 12.261], [-0.224, 4.687, 15.908], [2.386, 8.315, 19.693], [0.924, 2.585, 19.852], [5.698, 4.522, 15.746], [9.577, 2.975, 13.493], [6.074, 2.42, 15.786], [6.288, 8.679, 17.206], [7.933, 6.606, 18.946], [2.701, 4.733, 14.169], [4.805, 2.513, 19.837], [3.064, 8.699, 14.344], [7.818, 9.353, 14.869], [5.055, 5.498, 14.093], [6.685, 0.731, 17.732], [4.123, 0.745, 14.4], [3.831, 1.081, 12.344], [2.597, 6.686, 15.06]]}, "notes_on_the_results": {"known_limit": "Where our DFT code holds a lanthanide's 4f shell in the core, it uses pslibrary's PAW files with an added f projector. That projector was set by agreement with VASP, so a repeat in VASP isn't wholly independent. "}, "run_times": ["melt and quench of 2 cells with the learned potential PET-MAD, 64 runs (164 atoms): 1,989 to 6,169 s each on 4 vCPUs (AMD EPYC, Intel Xeon).", "r²SCAN relaxation in our DFT code, 128 runs (164 atoms): 141 to 1,187 s each on 16 vCPUs (AMD EPYC, Intel Xeon).", "HSE06 single point in our DFT code, 4 runs (164 atoms): 423 to 1,317 s each on 16 vCPUs (AMD EPYC, Intel Xeon)."]}